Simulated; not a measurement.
{"formula": "Ag2ZnSiS4", "space_group": "Pc", "property": "point defect", "of": {"defect": "Al on Zn's site"}, "method": {"name": "HSE06 supercell at one k-point, with the atoms held where r²SCAN left them after a search in PBEsol, and corrected for its size", "program": "VASP 6.6.1, with our DFT code for the band gap and the permittivities, and pydefect 0.10.1 for the correction", "known_error": "Twenty donors' levels were 0.13 eV from measured ones on average, but the eight deeper than 0.1 eV were 0.3 off and the worst 1.2."}, "notes": ["Charges from +1 to −1 were calculated, in a supercell of 64 atoms whose images lie 12.1 Å apart. There, at one mean-value k-point, away from Γ, VASP relaxed ten defect structures with PBEsol, and then, with r²SCAN, the best at each charge that the defect held. A relaxation stops, often at its first step in the second functional, once it is predicted to gain under 4 meV more in the first or 8 meV in the second, and that gain is counted. One that runs out of steps may have up to 50 meV left. The size correction (after Kumagai and Oba) uses a static permittivity of 8.5 to 8.7 by axis.", "Only the nearest neighbours are listed, so longer bonds may be left out.", "The remaining notes are on the crystal's structure and ground state.", "r²SCAN puts Cu's and Ag's filled d levels too high, so such a compound's gap is typically 0.6 to 1.1 eV too narrow, and can close."], "caution": "Some of these results are doubtful; see the notes after them.", "structure": {"cell": {"a": 6.427, "b": 6.553, "c": 10.163, "beta": 128.8}, "sites": [["Ag", "2a", 0, 0.1536, 0], ["Ag", "2a", 0.234, 0.3205, 0.7475], ["Zn", "2a", 0.7418, 0.3142, 0.242], ["Si", "2a", 0.4979, 0.184, 0.4951], ["S", "2a", 0.1529, 0.1994, 0.4816], ["S", "2a", 0.4096, 0.3156, 0.2733], ["S", "2a", 0.6124, 0.1265, 0.0075], ["S", "2a", 0.8166, 0.3406, 0.7188]], "relaxed_in": "r²SCAN", "starting_structure": "a calculated one from the Materials Project"}, "values": {"host_band_gap_eV": 2.95, "stable_charges": [1, -1], "further_charges_may_be_stable": true, "transition_levels": [{"charges": "+1/-1", "above_valence_band_eV": 2.81, "below_conduction_band_eV": 0.14}]}, "ground_state": {"method": "r²SCAN", "program": "our DFT code", "energy_above_hull_meV_per_atom": 0, "magnetic_order": "none"}, "notes_on_the_results": {"notes": ["VASP then ran HSE06 on three of the defect's structures and on the perfect cell, with the atoms held. Those are the states that were stable in r²SCAN or might become so, and the hybrid hasn't tested any other charge. The valence-band top is the perfect cell's highest level, moved by r²SCAN's step from its k-point to the true top, and the gap of 3.0 eV is HSE06's by our DFT code.", "As the Fermi level rises through the gap, the defect's charge goes from +1 to −1. (+1/−1) lies 2.81 eV above the valence-band top and 0.14 eV below the conduction-band bottom. It takes more than one electron at once, but there the charge 0 lies 0.10 eV higher by a hydrogen-like estimate, so near that a negative U isn't shown.", "Counting from the valence-band top, the study from r²SCAN's energies, in the same gap, has (+1/−1) at 2.74 eV.", "At a charge of +1, it has 4 S at 2.26 to 2.29 Å, where Zn had 4 S at 2.32 to 2.36 Å. At a charge of −1, it has 3 S at 2.29 to 2.39 Å and 1 Ag at 2.44 Å, where Zn had 4 S at 2.32 to 2.36 Å, and lies 1.3 Å off the site, and one S atom has moved 1.1 Å off its site.", "HSE06 often makes so wide a gap too narrow, by a few tenths of an eV or, in the widest, by over 2 eV, so levels may lie further from one edge or both than is given, and one just inside the true gap may be missed."]}, "run_times": {"this_property": ["Our DFT code, r²SCAN single point (16 atoms, 36 k-points): 14 s on 4 vCPUs (AMD EPYC).", "Our DFT code, HSE06 single point with band energies (16 atoms, 36 k-points, bands at 1 k-point): 2.1 min on 16 vCPUs (AMD EPYC).", "Our DFT code, r²SCAN single point with band energies (16 atoms, 60 k-points, bands at 4 k-points): 22 s on 4 vCPUs (AMD EPYC).", "Our DFT code, r²SCAN DFPT Γ-point phonons, permittivity and Born charges with their ground state (16 atoms, 48 k-points, further k-points of its own for the field's response): 1.8 min on 16 vCPUs (AMD EPYC).", "pydefect, finite-size charge corrections, 14 runs: 2 to 4 s each on 4 vCPUs (AMD EPYC), summing to 30 s.", "Its runs, timed or not, include those on the perfect crystal, and the semilocal search for the defect's structures."]}}